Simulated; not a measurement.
{"formula": "C14H13AgN2O10", "space_group": "P-1", "property": "band gap", "method": {"name": "HSE06, without phonons or spin–orbit coupling, but for the values that name the coupling", "program": "dft", "known_error": "In our tests on 80 compounds of Cu or Ag, HSE06 missed the measured gap by 0.35 eV on average, and was usually too narrow."}, "notes": ["Coordinates of k are in the reciprocal axes of the conventional cell."], "caution": "The crystal's structure or ground state is in some doubt; see the notes after the results.", "values": {"band_gap_eV": 3.56, "gap_type": "direct", "valence_top_at": "zone-boundary point k = (0.5, −0.5, 0)", "conduction_bottom_at": "zone-boundary point k = (0.5, −0.5, 0)", "least_direct_gap_eV": 3.56, "band_gap_with_spin_orbit_eV": 3.53}, "structure": {"cell": {"a": 6.496, "b": 8.171, "c": 15.028, "alpha": 95.62, "beta": 101.7, "gamma": 101.66}, "sites": [["Ag", "2i", 0.0384, 0.3491, 0.751], ["C", "2i", 0.0653, 0.7352, 0.5571], ["C", "2i", 0.0764, 0.6997, 0.466], ["C", "2i", 0.0874, 0.2203, 0.9457], ["C", "2i", 0.0953, 0.1894, 0.4225], ["C", "2i", 0.1895, 0.4063, 0.9671], ["C", "2i", 0.2097, 0.1817, 0.5835], ["C", "2i", 0.2357, 0.147, 0.4944], ["C", "2i", 0.2334, 0.7615, 0.8377], ["C", "2i", 0.248, 0.614, 0.4438], ["C", "2i", 0.2543, 0.6635, 0.9167], ["C", "2i", 0.2828, 0.4786, 0.0577], ["C", "2i", 0.3395, 0.1166, 0.6604], ["C", "2i", 0.3479, 0.7461, 0.0057], ["C", "2i", 0.3641, 0.6515, 0.0774], ["O", "2i", 0.0164, 0.8414, 0.1332], ["O", "2i", 0.1116, 0.1406, 0.0149], ["O", "2i", 0.1513, 0.6963, 0.7586], ["O", "2i", 0.2651, 0.5881, 0.3632], ["O", "2i", 0.2984, 0.1253, 0.7371], ["O", "2i", 0.3028, 0.0881, 0.2489], ["O", "2i", 0.3134, 0.9247, 0.8635], ["O", "2i", 0.3657, 0.5749, 0.514], ["O", "2i", 0.4651, 0.4169, 0.2601], ["O", "2i", 0.4859, 0.0458, 0.637], ["N", "2i", 0.059, 0.2602, 0.6037], ["N", "2i", 0.1769, 0.4961, 0.8972], ["H", "1a", 0, 0, 0], ["H", "1h", 0.5, 0.5, 0.5], ["H", "2i", 0.1096, 0.1629, 0.3523], ["H", "2i", 0.181, 0.7027, 0.6107], ["H", "2i", 0.2019, 0.0243, 0.1932], ["H", "2i", 0.2904, 0.4005, 0.1116], ["H", "2i", 0.3024, 0.988, 0.8097], ["H", "2i", 0.3614, 0.085, 0.482], ["H", "2i", 0.3547, 0.2086, 0.2443], ["H", "2i", 0.4093, 0.4776, 0.3063], ["H", "2i", 0.4049, 0.8818, 0.0179], ["H", "2i", 0.4379, 0.7111, 0.1474], ["H", "2i", 0.381, 0.5661, 0.7166], ["H", "2i", 0.4296, 1.0071, 0.3094]], "relaxed_in": "r²SCAN+rVV10", "starting_structure": "a measured one from the Crystallography Open Database"}, "ground_state": {"method": "r²SCAN+rVV10", "program": "dft", "energy_above_hull_meV_per_atom": 177, "band_gap_eV": 2.28, "magnetic_order": "none"}, "notes_on_the_results": {"notes": ["The conduction bands are as low at the zone-boundary point k = (−0.5, 0.5, 0.5), to within 0.01 eV.", "The gap with spin–orbit coupling is HSE06's, less the 0.03 eV that the coupling takes from the gap in r²SCAN on this structure.", "The remaining notes are on the crystal's structure and ground state.", "Its volume ends 7% smaller and its cell's a ends 6% shorter than in the measured structure from which it began. The calculation leaves out thermal and zero-point expansion."]}, "run_times": {"this_property": ["HSE06 single point with band energies (80 atoms, 12 k-points, bands at 6 k-points): 48 s on 32 vCPUs (AMD EPYC).", "r²SCAN single point, 2 runs (80 atoms): 16 s (18 k-points) and 20 s (60 k-points) on 16 vCPUs (AMD EPYC).", "r²SCAN single point with band energies, 2 runs (80 atoms, 18 k-points): 37 s (bands at 75 k-points) and 41 s (bands at 54 k-points) on 16 vCPUs (AMD EPYC).", "r²SCAN+SOC single point with band energies (80 atoms, 18 k-points, with a search for the band edges over many further k-points): 62 s on 16 vCPUs (AMD EPYC).", "Together these used 73 vCPU-minutes.", "Of these, the runs added for a study of the band edges with spin–orbit coupling (methods run: r²SCAN, r²SCAN+SOC) used 47 vCPU-minutes.", "A calculation may also rest on runs that weren't added for it."]}}